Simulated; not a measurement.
{"formula": "C32H28Co3N6O10", "space_group": "P-1", "property": "one free layer's structure and bands, and the energy to peel it off the crystal", "method": {"name": "r²SCAN+rVV10, with HSE06 for the gap that is marked so", "program": "dft", "known_error": "Layers with moments or a Hubbard U are all but untested against measurement, and in our tests of r²SCAN+rVV10 on others its exfoliation energies lay within the wide scatter of measurements for three crystals and 35% under the one measurement for a fourth, the gaps of 11 monolayers were on average a fifth narrower than tunnelling spectra give on a substrate (which itself narrows them), and the ionisation energies of three dichalcogenides were within 0.15 eV of the usual values on a substrate, so that with the narrow gaps their affinities came out 0.4 to 0.6 eV too large, while wide-gap BN's ionisation energy was 1.5 eV too small. Those tests were all without HSE06."}, "notes": ["The layers touch through hydrogen atoms and may be held by hydrogen bonds, which hold none of the crystals in our tests.", "Here k is in the reciprocal vectors of the layer's cell.", "The layer's values leave out spin–orbit coupling.", "The free layer keeps the order of spins that it has within the crystal, and no other was tried.", "The shortest contact between the crystal's layers is H–O.", "The layer was relaxed with about 14 Å of vacuum between its images, keeping its symmetry, and wasn't tested for distortions or unstable vibrations. Its cell is converged to about 0.3% by its stress, with any steps made between relaxations in fixed cells.", "The space group and the ground state are the bulk crystal's, as are the sizes of the errors in the later notes, though their warnings about the method hold for the layer too.", "The remaining notes are on the crystal's structure and ground state.", "Without a U, the gap in r²SCAN+rVV10 of a compound with moments on an open d shell can be several times too narrow.", "r²SCAN+rVV10 can choose the wrong magnetic order, or give one to a crystal that really has none."], "caution": "Some of these results are doubtful; see the notes after them.", "values": {"exfoliation_energy_meV_per_Å2": 22.2, "exfoliation_energy_meV_per_atom": 21, "exfoliation_energy_without_relaxing_the_layer_meV_per_Å2": 27.7, "layer_band_gap_eV": 1.13, "layer_gap_is_direct": null, "layer_least_direct_gap_within_one_spin_eV": 1.22, "layer_least_direct_gap_at": "k = (0.5, 0)", "layer_band_gap_hse06_eV": 2.91, "layer_ionisation_energy_eV": 3.41, "layer_electron_affinity_eV": 2.28, "layer_magnetic_order": "ferrimagnetic", "layer_net_moment_μB_per_formula_unit": 3.0, "layer_thickness_between_outermost_nuclei_Å": 10.13, "layer_strain_when_freed_percent": {"least": -4.6, "greatest": 2.1}, "layer_spacing_in_the_crystal_Å": 10.13, "shortest_contact_between_layers_Å": 1.73}, "structure": {"free_layer": {"layer_group_in_its_standard_setting": "p-1", "cell": {"a": 8.252, "b": 9.442, "gamma": 108.43}, "columns": ["element", "x", "y", "height_Å", "moment_within_its_sphere_μB"], "atoms": [["N", 0.3779, 0.1298, -4.295, 0.0], ["N", 0.5574, 0.0451, -3.149, -0.02], ["N", 0.1493, 0.2255, -0.29, 0.03], ["N", 0.8507, 0.7745, 0.29, 0.03], ["N", 0.4426, 0.9549, 3.149, -0.02], ["N", 0.6221, 0.8702, 4.295, 0.0], ["H", 0.0938, 0.9085, -5.067, 0.0], ["H", 0.4718, 0.4431, -4.995, 0.0], ["H", 0.2665, 0.1309, -4.696, 0.0], ["H", 0.3273, 0.789, -4.407, 0.0], ["H", 0.0242, 0.7339, -4.343, 0.0], ["H", 0.7524, 0.6134, -4.275, 0.0], ["H", 0.9571, 0.5177, -3.057, 0.0], ["H", 0.2766, 0.8104, -2.728, 0.0], ["H", 0.881, 0.2489, -2.434, 0.0], ["H", 0.4929, 0.4306, -2.025, 0.0], ["H", 0.324, 0.1658, -1.436, 0.0], ["H", 0.0091, 0.6968, -0.874, 0.0], ["H", 0.8458, 0.4262, -0.462, 0.0], ["H", 0.736, 0.096, -0.193, 0.0], ["H", 0.264, 0.904, 0.193, 0.0], ["H", 0.1542, 0.5738, 0.462, 0.0], ["H", 0.9909, 0.3032, 0.874, 0.0], ["H", 0.676, 0.8342, 1.436, 0.0], ["H", 0.5071, 0.5694, 2.025, 0.0], ["H", 0.119, 0.7511, 2.434, 0.0], ["H", 0.7234, 0.1897, 2.728, 0.0], ["H", 0.0429, 0.4823, 3.057, 0.0], ["H", 0.2476, 0.3867, 4.275, 0.0], ["H", 0.9758, 0.2661, 4.343, 0.0], ["H", 0.6727, 0.211, 4.407, 0.0], ["H", 0.7335, 0.8691, 4.696, 0.0], ["H", 0.5282, 0.5569, 4.995, 0.0], ["H", 0.9062, 0.0915, 5.067, 0.0], ["Co", 0.6728, 0.9202, -2.135, -2.39], ["Co", 0.0, 0.0, 0.0, 2.53], ["Co", 0.3272, 0.0798, 2.135, -2.39], ["C", 0.5617, 0.4007, -4.473, 0.0], ["C", 0.0982, 0.8498, -4.131, 0.0], ["C", 0.5221, 0.2516, -4.115, 0.0], ["C", 0.7203, 0.4949, -4.074, 0.0], ["C", 0.2782, 0.857, -3.728, 0.0], ["C", 0.4039, 0.0092, -3.698, 0.0], ["C", 0.6352, 0.1965, -3.39, 0.0], ["C", 0.8349, 0.4405, -3.365, 0.0], ["C", 0.0003, 0.9041, -3.054, 0.0], ["C", 0.795, 0.2912, -3.012, 0.0], ["C", 0.3809, 0.4058, -1.396, 0.0], ["C", 0.4253, 0.6821, -1.165, 0.0], ["C", 0.288, 0.26, -1.077, 0.0], ["C", 0.3309, 0.5217, -0.862, -0.01], ["C", 0.8968, 0.663, -0.24, 0.0], ["C", 0.1913, 0.4857, -0.006, 0.0], ["C", 0.8086, 0.5143, 0.006, 0.0], ["C", 0.1033, 0.3369, 0.24, 0.0], ["C", 0.6691, 0.4783, 0.862, -0.01], ["C", 0.712, 0.74, 1.077, 0.0], ["C", 0.5747, 0.3179, 1.165, 0.0], ["C", 0.6191, 0.5942, 1.396, 0.0], ["C", 0.205, 0.7088, 3.012, 0.0], ["C", 0.9997, 0.0959, 3.054, 0.0], ["C", 0.1651, 0.5595, 3.365, 0.0], ["C", 0.3648, 0.8035, 3.39, 0.0], ["C", 0.5961, 0.9908, 3.698, 0.0], ["C", 0.7218, 0.143, 3.728, 0.0], ["C", 0.2797, 0.5051, 4.074, 0.0], ["C", 0.4779, 0.7484, 4.115, 0.0], ["C", 0.9018, 0.1502, 4.131, 0.0], ["C", 0.4383, 0.5993, 4.473, 0.0], ["O", 0.8517, 0.9028, -3.392, -0.04], ["O", 0.5494, 0.7063, -1.993, -0.04], ["O", 0.0709, 0.9417, -1.947, 0.03], ["O", 0.7921, 0.0382, -0.711, -0.01], ["O", 0.3802, 0.7828, -0.635, -0.01], ["O", 0.6198, 0.2172, 0.635, -0.01], ["O", 0.2079, 0.9618, 0.711, -0.01], ["O", 0.9291, 0.0583, 1.947, 0.03], ["O", 0.4506, 0.2937, 1.993, -0.04], ["O", 0.1483, 0.0972, 3.392, -0.04]], "relaxed_in": "r²SCAN+rVV10"}, "bulk_crystal": {"cell": {"a": 8.19, "b": 9.892, "c": 10.139, "alpha": 88.75, "beta": 88.26, "gamma": 69.53}, "sites": [["N", "2i", 0.143, 0.7756, 0.0306], ["N", "2i", 0.3534, 0.8978, 0.4352], ["N", "2i", 0.4784, 0.0343, 0.7076], ["H", "2i", -0.0087, 0.7125, 0.9049], ["H", "2i", 0.0327, 0.728, 0.5998], ["H", "2i", 0.0486, 0.1146, 0.4939], ["H", "2i", 0.036, 0.4797, 0.6658], ["H", "2i", 0.1418, 0.2365, 0.7751], ["H", "2i", 0.1517, 0.4477, 0.9409], ["H", "2i", 0.2356, 0.1915, 0.2507], ["H", "2i", 0.222, 0.5505, 0.5022], ["H", "2i", 0.2743, 0.2249, 0.4137], ["H", "2i", 0.2716, 0.0848, 0.995], ["H", "2i", 0.2636, 0.9078, 0.5114], ["H", "2i", 0.3075, 0.8197, 0.1586], ["H", "2i", 0.4686, 0.5598, 0.2161], ["H", "2i", 0.4815, 0.6169, 0.5578], ["Co", "1a", 0, 0, 0], ["Co", "2i", 0.3565, 0.9179, 0.8045], ["C", "2i", 0.0283, 0.9107, 0.7033], ["C", "2i", 0.053, 0.159, 0.3946], ["C", "2i", 0.0999, 0.6738, 0.9712], ["C", "2i", 0.1661, 0.4048, 0.6429], ["C", "2i", 0.1859, 0.5278, -0.0069], ["C", "2i", 0.2228, 0.2698, 0.7042], ["C", "2i", 0.235, 0.1528, 0.3523], ["C", "2i", 0.2743, 0.7335, 0.1157], ["C", "2i", 0.2722, 0.4459, 0.5508], ["C", "2i", 0.3185, 0.484, 0.0839], ["C", "2i", 0.3635, 0.5897, 0.1466], ["C", "2i", 0.3695, 0.0064, 0.3584], ["C", "2i", 0.3898, 0.1766, 0.6703], ["C", "2i", 0.4096, 0.3261, 0.1098], ["C", "2i", 0.4394, 0.3542, 0.5173], ["C", "2i", 0.4954, 0.2198, 0.5792], ["O", "2i", 0.0511, 0.0482, 0.1904], ["O", "2i", 0.1774, 0.9175, 0.6707], ["O", "2i", 0.2229, 0.0268, 0.9443], ["O", "2i", 0.3634, 0.2358, 0.0527], ["O", "2i", 0.4669, 0.7079, 0.8075]], "relaxed_in": "r²SCAN+rVV10", "starting_structure": "a measured one from the Crystallography Open Database"}}, "ground_state": {"method": "r²SCAN+rVV10", "program": "dft", "energy_above_hull_meV_per_atom": 164, "magnetic_order": "ferrimagnetic", "kind_of_order_is_decided_in_this_method": false}, "notes_on_the_results": {"notes": ["The layer changes its shape when it's freed, with atoms moving by up to 1.1 Å.", "The layer's gap comes out indirect, with its valence top at k = (0, 0.5) and its conduction bottom at k = (0.5, −0.5), but by under 0.1 eV, too little for the method to settle.", "In HSE06, by the DFT code, at the same positions and without spin–orbit coupling, the layer's gap is 2.91 eV. The crystal's gap in HSE06 is 2.98 eV.", "The remaining notes are on the crystal's structure and ground state.", "The magnetic order is undecided, since the lowest states are too close to rank with confidence.", "The gap depends on the order: in r²SCAN+rVV10 and on the same k-points, another state, with opposed spins and no net moment, has a gap that is 0.06 eV wider."]}, "run_times": {"this_property": ["r²SCAN+rVV10 single point, 15 runs (79 atoms, spin-polarised): from 24 s to 45 s (both of those: 3×3×3 k-mesh) on 16 vCPUs (AMD EPYC), summing to 8.0 min.", "r²SCAN+rVV10 relaxation in a fixed cell, 10 runs (79 atoms, spin-polarised): from 81 s (3×3×3 k-mesh, 11 steps) to 3.0 min (9 k-points, cell with vacuum, 21 steps) on 16 vCPUs (AMD EPYC), summing to 18 min.", "r²SCAN+rVV10 single point with band energies, 3 runs (79 atoms, 9 k-points, spin-polarised, cell with vacuum): from 86 s (bands at 30 k-points) to 3.1 min (bands at 72 k-points) on 16 vCPUs (AMD EPYC), summing to 7.0 min.", "HSE06 single point with band energies, 2 runs (79 atoms, spin-polarised): 1.7 min (12 k-points, bands at 3 k-points) and 2.0 min (4 k-points, bands at 2 k-points, cell with vacuum) on 32 vCPUs (AMD EPYC).", "Together these used 11 vCPU-hours."]}}